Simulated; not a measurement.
{"formula": "Fe2CoSi", "space_group": "F-43m", "property": "magnetic ground state among collinear orders", "method": {"name": "r²SCAN", "program": "dft", "known_error": "On metals of V to Ni other than oxides and halides in our tests, it told rightly whether a magnet has a net moment or is an antiferromagnet in 82 of 96, made strong magnets' net moments 14% too large on average, and gave moments to 13 of 22 that have no magnetic order. Its competing phases and elements may have used one too. Put on one zero, their energies agreed within 0.13 meV per atom in nine of ten, but about one magnetic run in fifty ended in another state."}, "notes": ["The moments are spins alone, and a site's is that within a sphere whose radius is about 0.4 of its atom's shortest bond.", "A label such as Fe1 counts that element's sites, in the structure's order.", "Moments that are too large can reverse the polarisation's sign, as they do in iron.", "r²SCAN puts the magnetic metals Cr, Fe and Co too low in energy beside many of their compounds, so one that has been made can seem unstable, most of all where that element is among its competing phases.", "In our tests r²SCAN made most magnetic metals' net moments too large, a few by over half. A weak moment can be several times too large, and even a large one may not be real."], "caution": "Some of these results are doubtful; see the notes after them.", "values": {"magnetic_order": "ferromagnetic", "kind_of_order_is_decided_in_this_method": true, "net_moment_μB_per_formula_unit": 5.25, "magnetisation_T": 1.42, "site_moments_μB": {"Fe1": 1.58, "Fe2": 2.81, "Co": 1.2, "Si": -0.06}, "spin_polarisation_at_fermi_level_percent": -15, "list_of_orders": [{"order": "parallel spins", "energy_meV_per_magnetic_atom": 0}, {"order": "spins opposed in 1/4 of the Fe1–Fe2 pairs at 2.41 Å and 1/3 of the Co–Fe1 pairs at 2.78 Å", "energy_meV_per_magnetic_atom": 114}, {"order": "spins opposed in 1/4 of the Fe1–Fe2 pairs at 2.41 Å and half of the Co–Fe1 pairs at 2.78 Å", "energy_meV_per_magnetic_atom": 133}, {"order": "spins opposed in all of the Fe1–Fe2 pairs at 2.41 Å and all of the Co–Fe1 pairs at 2.78 Å (0.9 μB on Co)", "energy_meV_per_magnetic_atom": 361}]}, "measured": ["Measured: saturation moment per atom 1.22 μB (polycrystal, 5 K, SQUID magnetometry at 5 T).", "Measured: saturation moment per atom 1.3 μB (polycrystal, 1.8 K, SQUID magnetometry)."], "structure": {"cell": {"a": 5.566}, "sites": [["Fe", "4a", 0, 0, 0], ["Fe", "4c", 0.25, 0.25, 0.25], ["Co", "4b", 0.5, 0.5, 0.5], ["Si", "4d", 0.75, 0.75, 0.75]], "relaxed_in": "r²SCAN", "starting_structure": "a calculated one from the Materials Project"}, "ground_state": {"method": "r²SCAN", "program": "dft", "energy_above_hull_meV_per_atom": 13}, "notes_on_the_results": {"notes": ["By their coarse meshes of k-points, the list's energies can be several meV off.", "The polarisation is averaged over about 0.1 eV, and is negative since it favours the minority spin.", "This is the lowest state found from 17 collinear starts. The list's distances and energies, per Fe or Co atom, are from rougher runs with fewer k-points, on the structure relaxed from parallel spins. With the two compared states relaxed and with the full k-points, the best other state of short period lies 127 meV per Fe or Co atom higher. An order that turns over less often, as with two layers up and two down, lies closer to parallel spins, at +103 meV per Fe or Co atom with the full k-points, but isn't counted as the best other state. The list leaves out further states, from +216 up.", "It isn't a half-metal: the minority spin has a gap of 0.34 eV, but the Fermi level lies 0.19 eV below it."]}}